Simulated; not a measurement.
{"formula": "LiTbTe2", "space_group": "P-3m1", "property": "effective masses", "method": {"name": "r²SCAN+rVV10 without spin–orbit coupling or phonons, as the bare bands' conductivity masses, averaged over each edge's carriers at 300 K", "program": "Our DFT code and BoltzTraP2 26.3.1", "known_error": "We have no test with 4f electrons in the core, and in our tests against HSE06 with spin–orbit coupling, r²SCAN's mean masses were 8% off for the electrons of 12 semiconductors and 13% off for the holes of nine, which were mostly too light."}, "notes": ["A carrier's mass is the harmonic mean over directions.", "The distance to the next band is the least at one k-point, among the states within 0.1 eV of the edge.", "Spin–orbit coupling on its heavy atoms can change the masses markedly.", "Real 4f levels, which are left out, can lie within the gap, and then take the place of a band edge.", "Spin–orbit coupling splits a degenerate valence top, and can make the holes' density-of-states mass lighter.", "The remaining notes are on the crystal's structure and ground state.", "Tb is calculated as trivalent, with its 4f electrons held in the core, so their moment and levels are left out. Its PAW file is pslibrary's, regenerated with an added f projector that was set by agreement with VASP.", "Without spin–orbit coupling, a narrow gap in r²SCAN+rVV10 of a compound of Sb, Te, Hg or Tl can be too wide as well as too narrow.", "With spin–orbit coupling a gap in r²SCAN+rVV10 is usually too narrow, so it needn't be nearer the real one than the gap without.", "The ground state's values with spin–orbit coupling are our DFT code's without it, plus the changes that VASP finds in r²SCAN, since our DFT code can't add it with our PAW files that hold 4f electrons in the core."], "caution": "The crystal's structure or ground state is in some doubt; see the notes after the results.", "values": {"electron_mass_mₑ": 0.49, "electron_masses_by_direction_mₑ": {"in the ab plane": 0.38, "along c": 1.1}, "electron_density_of_states_mass_mₑ": 1.4, "effective_density_of_conduction_states_at_300_K_per_cm3": 4e+19, "conduction_bottom_at": "L", "distance_to_the_next_conduction_band_eV": 2.48, "hole_mass_mₑ": 0.43, "hole_masses_by_direction_mₑ": {"in the ab plane": 0.31, "along c": 2.0}, "hole_density_of_states_mass_mₑ": 1.3, "effective_density_of_valence_states_at_300_K_per_cm3": 3.8e+19, "valence_top_at": "Γ", "distance_to_the_next_valence_band_eV": 0.0}, "structure": {"cell": {"a": 4.287, "c": 7.123}, "sites": [["Li", "1a", 0, 0, 0], ["Tb", "1b", 0, 0, 0.5], ["Te", "2d", "1/3", "2/3", 0.2428]], "relaxed_in": "r²SCAN+rVV10", "starting_structure": "a calculated one from the Alexandria database"}, "ground_state": {"method": "r²SCAN+rVV10", "program": "our DFT code", "energy_above_hull_meV_per_atom": 0, "magnetic_order_without_4f_moments": "none"}, "notes_on_the_results": {"notes": ["Two bands meet at the valence top, to within 5 meV.", "The remaining notes are on the crystal's structure and ground state.", "The ground state's band edges weren't searched for again with spin–orbit coupling, so its gap with that may be too wide."]}, "run_times": {"this_property": ["Our DFT code, r²SCAN+rVV10 single point with band energies, 7 runs (4 atoms, 108 k-points): from 10 s (bands at 1 k-point) to 21 s (bands at 320 k-points) on 4 vCPUs (Intel Xeon), summing to 1.9 min.", "BoltzTraP2, band interpolation and Boltzmann transport (4 atoms, 4 bands, 627 irreducible k-points): 39 s on 4 vCPUs (Intel Xeon).", "Together these used 10 vCPU-minutes."]}}